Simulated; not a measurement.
{"formula": "SrBi2O6", "space_group": "P-31m", "property": "point defect", "of": {"defect": "F on O's site"}, "method": {"name": "r²SCAN supercell at one k-point, searched from several starting structures in PBEsol, corrected for its size, and set against HSE06's band edges", "program": "VASP 6.6.1, with our DFT code for the band edges and the permittivity, and pydefect 0.10.1 for the correction", "known_error": "Twenty donors' levels were 0.15 eV from measured ones on average, but the seven deeper than 0.1 eV were 0.4 off and the worst 1.4; formation energies were 0.5 eV off for Schottky and Frenkel pairs, nearly all in halides, and a like calculation of neutral oxygen vacancies was 0.8 eV off."}, "notes": ["Charges from +1 to −1 were calculated, in a supercell of 54 atoms whose images lie 9.6 Å apart. There, at one mean-value k-point, away from Γ, VASP relaxed nine defect structures with PBEsol, and then, with r²SCAN, the best at each charge that the defect held. A relaxation stops, often at its first step in the second functional, once it is predicted to gain under 4 meV more in the first or 8 meV in the second, and that gain is counted. One that runs out of steps may have up to 50 meV left. The size correction (after Kumagai and Oba) uses a static permittivity of 7.7 to 12.4 by axis.", "Only the nearest neighbours are listed, so longer bonds may be left out. In such a compound of Bi, HSE06's gap may be too wide as well as too narrow, and the levels' depths err with it. The edges' error also passes into the formation energies of charged states, and of those with a shallow or localised carrier.", "The remaining notes are on the crystal's structure and ground state.", "The gap in r²SCAN is typically 20 to 30% too narrow, by our tests."], "caution": "Some of these results are doubtful; see the notes after them.", "values": {"host_band_gap_eV": 2.77, "stable_charges": [1, 0], "further_charges_may_be_stable": true, "transition_levels": [{"charges": "+1/0", "above_valence_band_eV": null, "below_conduction_band_eV": null}], "formation_energy_with_fermi_level_at_valence_band_top_eV": {"+1": -1.18, "0": null}, "formation_energy_with_fermi_level_in_mid_gap_eV": 0.2, "growth_for_these_energies": {"chemical_potentials_from_elements_at_0_K_eV": {"F": -2.85, "O": 0.0}, "in_equilibrium_with": ["the phases into which the crystal would decompose, in its place", "solid BiO₂ from the Materials Project", "solid Sr₂Bi₂O₇ (structure by analogy)", "solid SrF₂ from the Materials Project"]}}, "structure": {"cell": {"a": 5.571, "c": 5.369}, "sites": [["Sr", "1a", 0, 0, 0], ["Bi", "2d", "1/3", "2/3", 0.5], ["O", "6k", 0.3706, 0, 0.2831]], "relaxed_in": "r²SCAN", "starting_structure": "a measured one from the Crystallography Open Database"}, "ground_state": {"method": "r²SCAN", "program": "our DFT code", "energy_above_hull_meV_per_atom": 21, "magnetic_order": "none"}, "notes_on_the_results": {"notes": ["Aligned by the mean electrostatic potential, HSE06's valence-band top lies 0.83 eV below r²SCAN's, and its conduction-band bottom 0.21 eV above r²SCAN's, whose gap is 1.73 eV with the supercell's settings. These values leave out spin–orbit coupling, which widens the ground state's gap by 0.04 eV. Unless it is said below, a deep level stays put while those edges move, so its depth changes by that edge's shift.", "The level (+1/0) isn't settled: at a charge of 0, the search for a trapped electron found only one that has at most a quarter of its orbital on any one atom, and whose depth this method can't give. Such a carrier can still be a small polaron that one atom shares with its neighbours. By r²SCAN or r²SCAN+rVV10, with the self-interaction taken out, most that we examined had over two thirds of their orbital on seven atoms. Whatever that state's energy, the charges +1 and −1 cross 2.75 eV above the valence-band top and 0.02 eV below the conduction-band bottom, so the donor level is at least that deep. It isn't known whether the defect can turn negative.", "At a charge of +1, it has 2 Bi at 2.28 Å, 1 Sr at 2.61 Å and 1 O at 2.73 Å, where O had 2 Bi at 2.11 Å, 1 Sr at 2.56 Å and 1 O at 2.74 Å.", "By these energies the crystal can't form from O₂ at 1000 K and 1 bar (−1.10 eV for O), so, of the growths that its competing phases allow, the one that needs the least of that gas is taken, whether or not it is the best. These energies put the crystal 20 meV per atom above its competing phases of other formulas, which is within the functional's error, so it is taken as level with them, which narrows the chemical potentials' range or fixes them.", "At a charge of −1 the extra electrons spread widely from each of the search's usual starting structures that settled in PBEsol, whose conduction band lies too low. So four distorted starting structures were relaxed again at a k-point where that band lies 0.58 eV higher. The lowest structure that kept those electrons localised was relaxed in r²SCAN at the usual k-point, and kept them there too.", "These further numbers aren't settled. A state at a charge of 0 isn't counted, since a carrier might trap itself more deeply. If it is counted, then by r²SCAN's own states, at +1, 0 and −1, (+1/0) lies 0.06 eV inside the conduction band. A carrier in a wide orbital is counted from its band edge there, and moves with it from r²SCAN to HSE06. The energy of an electron in a wide orbital depends on the cell. At its one k-point, the perfect crystal's lowest empty level lies 0.44 eV above the conduction-band bottom. At a charge of 0 the search for a trapped electron found one that is bound by 0.66 eV, but only 24% of it lies on its leading atom. The distortion that traps the electron costs 0.93 eV, so that its light would peak at 1.18 eV.", "These numbers aren't settled, and are only for information. With the Fermi level at the valence-band top, the formation energy came out at 1.54 eV or less at a charge of 0. A bound isn't a run's energy, but that of the next charge with a weakly bound carrier added.", "With the Fermi level at the valence-band top, the formation energy is 4.32 eV at a charge of −1. By these runs that charge is never stable, and in a larger cell the defect may not keep it.", "With the Fermi level less than 1.18 eV above the valence-band top its energy is below zero, so it would form until it had pushed the Fermi level back.", "The remaining notes are on the crystal's structure and ground state.", "Learned potentials relaxed some other structures of this formula and put them higher, and DFT didn't calculate them, so one may still be lower."]}, "run_times": {"this_property": ["Our DFT code, r²SCAN single point (9 atoms, 80 k-points): 3 s on 4 vCPUs (AMD EPYC 9R45).", "Our DFT code, HSE06 single point with band energies (9 atoms, 80 k-points, bands at 1 k-point): 21 s on 16 vCPUs (AMD EPYC).", "Our DFT code, r²SCAN single point with band energies (9 atoms, 150 k-points, bands at 4 k-points): 7 s on 4 vCPUs (AMD EPYC).", "Our DFT code, r²SCAN DFPT Γ-point phonons, permittivity and Born charges with their ground state (9 atoms, 5×5×5 k-mesh, further k-points of its own for the field's response): 19 s on 16 vCPUs (AMD EPYC).", "pydefect, finite-size charge corrections, 12 runs: 2 to 3 s each on 4 vCPUs, summing to 28 s.", "Its runs, timed or not, include those on the perfect crystal, and any on an element, but not those behind its hull of competing phases."]}}